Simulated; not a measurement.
{"material": "amorphous Zr₅₇Ti₂₂Y₂₁ oxide", "family": "amorphous high-κ oxides", "design": {"base": "Zr", "second": "Y", "second_percent": 21, "third": "Ti", "third_percent": 22, "fourth": null, "fourth_percent": 0, "nitrogen": 0}, "nominal_atomic_percent": {"O": 65.46, "Ti": 7.6, "Y": 7.25, "Zr": 19.69}, "method": "One cell of this glass, which learned potentials quenched from the melt and DFT then relaxed. One cell's values scatter about the glass's. Springs kept the hot anions from pairing. So fast a quench leaves more disorder than a real glass has, and the composition may really crystallise or unmix. VASP then calculated the cells in r²SCAN+rVV10 at one k-point, without spin. A cell counts as relaxed if no force is over 0.15 eV/Å. A learned potential proposes how the ions follow a strain or a field, and directions in which it slides are pinned. That can leave one cell's modulus a fifth too high. The moduli are Voigt's averages, an upper bound. Neighbours are counted within 1.32 times the cation's usual distance to its three nearest anions, and their means are over the cations. The mean bond length averages each kind of bond's median. The formation energy is from the elements' crystals and molecules, whose runs had their own cutoff and k-meshes, with no correction. The electrons' responses are plain r²SCAN's. The spectrum is of independent electrons on a finer mesh, with the empty bands raised by HSE06's shift. Tauc's line is fitted where α is 30,000 to 200,000 per cm, and no gap is given where it ends well below the cells' lowest transitions. The index is at 633 nm, from ε∞ in a finite field, with that spectrum's dispersion.", "check_against_measurements": {"summary": "Against measurements on dense films and bulk glasses of oxides and oxynitrides, this method's mean error, and its root-mean-square error in a change, were: density 1% low and 5% (45 cases); Young's modulus 18% low and 21% (29 cases); index 1% high and 3% (34 cases); dielectric constant κ 3% low and 37% (76 cases); Tauc gap 13% low and 23% (31 cases, and 1 with no value). Over amorphous materials of all sorts, they were 1% high and 2% for 50 bond lengths, and 1% high and 13% for 53 coordination numbers. No formation energy or thermal conductivity was compared.", "properties": {"density": {"bar": "met", "least_change_taken_as_resolved": "12%"}, "Young's modulus": {"bar": "missed, with an error in a change of 21% (23% among films), against a bar of 11% and 64% for predicting no change", "least_change_taken_as_resolved": "26%"}, "refractive index": {"bar": "missed, with an error in a change of 4.1% among films, against a bar of 3.5% and 19% for predicting no change", "least_change_taken_as_resolved": "7%"}, "dielectric constant κ": {"bar": "missed, with an error in a change of 37% (45% among films), against a bar of 15% and 90% for predicting no change", "least_change_taken_as_resolved": "57%"}, "Tauc gap": {"bar": "missed, with an error in a change of 23%, against a bar of 9% and 39% for predicting no change", "least_change_taken_as_resolved": "26%"}, "mean bond length": {"bar": "missed, with an error in a change of 2.7% among films, against a bar of 2% and 22% for predicting no change", "least_change_taken_as_resolved": "4%"}, "mean coordination number": {"bar": "missed, with an error in a change of 13% (15% among films), against a bar of 10% and 69% for predicting no change", "least_change_taken_as_resolved": "17%"}}}, "known_limit": "In the comparison with measurements, five of nine films with much La or Zr had a calculated κ of 1.6 to 1.8 times the measured one, though two of LaLuO₃ had a third too little. So a rise in κ that comes from adding either may not be real.", "atoms_in_the_cell": {"O": 65, "Ti": 8, "Y": 6, "Zr": 20}, "density_g_per_cm3": 5.165, "youngs_modulus_gpa": 130.591, "mean_coordination": 6.353, "mean_bond_length_angstrom": 2.124, "formation_energy_ev_per_atom": -3.629, "bulk_modulus_gpa": 121.791, "shear_modulus_gpa": 49.418, "failures": [], "structure_from_the_learned_potential": {"cubic_cell_side_angstrom": 10.687, "positions_angstrom": {"O": [[8.639, 8.186, 1.189], [6.9, 4.298, 8.83], [9.408, 5.782, 9.432], [10.047, 5.235, 1.465], [2.026, 5.467, 2.702], [6.32, 7.48, 2.648], [0.18, 5.856, 4.779], [3.826, 7.887, 3.482], [4.61, 5.617, 7.477], [1.011, 0.331, 1.452], [8.946, 1.865, 8.151], [8.894, 7.286, 6.64], [3.368, 9.512, 7.772], [1.838, 4.316, 10.327], [4.506, 3.21, 8.909], [0.713, 2.803, 2.144], [6.578, 7.583, 8.674], [6.865, 1.633, 4.183], [8.404, 6.242, 3.544], [7.728, 3.901, 6.498], [6.738, 6.214, 5.652], [0.873, 6.984, 10.353], [6.153, 10.08, 2.456], [1.785, 0.492, 6.889], [8.771, 10.457, 2.791], [3.395, 2.383, 0.47], [2.969, 3.497, 6.893], [7.068, 1.463, 9.985], [9.263, 8.472, 9.202], [3.394, 1.256, 4.978], [1.538, 5.878, 7.914], [10.314, 10.431, 8.002], [9.294, 3.673, 4.192], [8.603, 0.876, 5.838], [1.893, 9.425, 10.096], [6.976, 6.344, 0.199], [2.653, 6.265, 5.467], [1.621, 3.509, 4.636], [5.439, 4.043, 0.53], [3.784, 7.438, 9.235], [3.689, 6.112, 0.634], [10.451, 8.212, 3.205], [2.031, 9.184, 4.821], [1.191, 8.318, 7.575], [1.538, 1.249, 9.637], [6.9, 10.032, 7.533], [3.535, 0.028, 2.435], [0.067, 1.202, 4.666], [5.892, 1.701, 1.53], [7.07, 9.594, 10.333], [0.633, 3.013, 7.507], [4.748, 8.095, 6.235], [1.927, 8.152, 1.773], [5.288, 10.433, 4.977], [5.83, 1.77, 6.815], [4.95, 3.988, 5.201], [3.645, 2.752, 3.119], [8.748, 2.093, 1.749], [9.934, 5.081, 7.047], [9.392, 0.17, 0.016], [7.547, 9.033, 5.003], [5.022, 5.067, 2.827], [4.241, 8.9, 0.585], [4.506, 0.583, 9.865], [10.068, 3.424, 10.058]], "Ti": [[2.674, 7.52, 0.183], [6.746, 0.557, 5.897], [0.141, 5.208, 10.56], [1.475, 10.001, 8.312], [7.847, 7.828, 10.233], [5.399, 2.286, 10.393], [4.961, 8.661, 2.308], [3.378, 3.087, 5.142]], "Y": [[6.986, 5.322, 2.025], [5.285, 5.715, 9.636], [5.138, 9.309, 9.15], [1.75, 1.239, 3.336], [4.786, 6.245, 4.649], [0.007, 8.996, 1.008]], "Zr": [[3.15, 7.17, 7.346], [10.53, 1.315, 6.721], [3.45, 10.039, 5.823], [7.502, 0.415, 1.195], [5.058, 1.122, 3.312], [6.927, 7.994, 6.6], [2.955, 0.24, 0.453], [3.598, 4.264, 1.641], [2.422, 2.953, 9.002], [5.712, 3.807, 7.133], [8.787, 3.895, 8.387], [8.343, 8.344, 3.287], [10.451, 1.865, 0.585], [10.318, 7.054, 8.059], [8.641, 5.408, 5.395], [0.255, 4.538, 3.141], [8.897, 1.61, 3.871], [1.186, 4.721, 6.313], [8.402, 0.043, 8.863], [1.653, 7.482, 3.721]]}}, "structure_relaxed_by_dft": {"cubic_cell_side_angstrom": 10.672, "positions_angstrom": {"O": [[8.586, 8.235, 1.199], [6.871, 4.275, 8.841], [9.372, 5.768, 9.418], [10.006, 5.237, 1.465], [2.018, 5.453, 2.7], [6.306, 7.452, 2.711], [0.192, 5.86, 4.773], [3.809, 7.894, 3.479], [4.619, 5.62, 7.46], [1.012, 0.324, 1.454], [8.954, 1.86, 8.148], [8.887, 7.27, 6.645], [3.353, 9.497, 7.769], [1.812, 4.286, 10.329], [4.49, 3.217, 8.906], [0.716, 2.81, 2.136], [6.585, 7.572, 8.667], [6.857, 1.629, 4.162], [8.417, 6.221, 3.527], [7.7, 3.916, 6.5], [6.733, 6.221, 5.616], [0.865, 6.958, 10.325], [6.16, 10.043, 2.455], [1.801, 0.51, 6.891], [8.766, 10.446, 2.797], [3.377, 2.366, 0.474], [3.001, 3.485, 6.877], [7.054, 1.458, 9.952], [9.284, 8.456, 9.224], [3.394, 1.251, 4.962], [1.563, 5.858, 7.921], [10.303, 10.404, 7.966], [9.28, 3.669, 4.193], [8.591, 0.895, 5.83], [1.883, 9.403, 10.083], [6.941, 6.366, 0.231], [2.651, 6.258, 5.469], [1.622, 3.506, 4.625], [5.424, 4.026, 0.536], [3.786, 7.435, 9.228], [3.662, 6.093, 0.625], [10.425, 8.199, 3.194], [2.014, 9.177, 4.816], [1.19, 8.302, 7.576], [1.509, 1.237, 9.631], [6.892, 10.023, 7.518], [3.528, 0.035, 2.43], [0.073, 1.199, 4.659], [5.882, 1.669, 1.511], [7.062, 9.59, 10.3], [0.67, 3.007, 7.516], [4.746, 8.101, 6.239], [1.914, 8.13, 1.761], [5.287, 10.41, 4.961], [5.797, 1.762, 6.788], [4.96, 3.993, 5.182], [3.653, 2.746, 3.111], [8.738, 2.083, 1.732], [9.942, 5.051, 7.037], [9.39, 0.167, 0.015], [7.552, 9.051, 5.014], [4.995, 5.07, 2.808], [4.235, 8.895, 0.585], [4.481, 0.59, 9.812], [10.031, 3.427, 10.046]], "Ti": [[2.662, 7.508, 0.173], [6.74, 0.554, 5.884], [0.123, 5.188, 10.551], [1.474, 9.99, 8.304], [7.832, 7.819, 10.213], [5.397, 2.272, 10.384], [4.959, 8.631, 2.306], [3.389, 3.082, 5.119]], "Y": [[6.979, 5.295, 2.034], [5.277, 5.707, 9.634], [5.136, 9.307, 9.124], [1.751, 1.247, 3.332], [4.785, 6.243, 4.625], [10.669, 8.983, 0.984]], "Zr": [[3.148, 7.169, 7.337], [10.53, 1.323, 6.706], [3.444, 10.029, 5.817], [7.506, 0.396, 1.193], [5.057, 1.109, 3.31], [6.922, 7.982, 6.588], [2.954, 0.239, 0.454], [3.568, 4.246, 1.635], [2.416, 2.942, 8.972], [5.674, 3.805, 7.129], [8.754, 3.889, 8.379], [8.327, 8.341, 3.287], [10.461, 1.857, 0.567], [10.319, 7.03, 8.057], [8.637, 5.407, 5.389], [0.241, 4.541, 3.138], [8.893, 1.609, 3.855], [1.209, 4.721, 6.305], [8.398, 0.041, 8.849], [1.63, 7.478, 3.722]]}}, "run_times": ["melt and quench on the learned potential PET-MAD-S 1.6 (with VASP's single points, to correct its pressure), 6 runs (99 to 104 atoms): 5,641 to 8,816 s each on 4 vCPUs (AMD EPYC).", "r²SCAN+rVV10 relaxation in VASP, 6 runs (99 to 104 atoms): 458 to 2,129 s each on 16 vCPUs (AMD EPYC, Intel Xeon).", "r²SCAN response to a field in VASP, 4 runs (99 to 104 atoms): 1,281 to 2,971 s each on 16 vCPUs (AMD EPYC, Intel Xeon).", "r²SCAN+rVV10 force constants in VASP, 4 runs (99 to 104 atoms): 698 to 1,546 s each on 16 vCPUs (AMD EPYC, Intel Xeon).", "r²SCAN+rVV10 elastic constants in VASP, 6 runs (99 to 104 atoms): 788 to 2,043 s each on 16 vCPUs (AMD EPYC, Intel Xeon).", "HSE06 levels in VASP, 4 runs (99 to 104 atoms): 227 to 583 s each on 16 vCPUs (AMD EPYC, Intel Xeon).", "r²SCAN optical spectrum in VASP, 4 runs (99 to 104 atoms): 818 to 1,468 s each on 16 vCPUs (AMD EPYC, Intel Xeon)."]}